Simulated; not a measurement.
{"formula": "Cs3BaGe2Cl9", "space_group": "P-3m1", "property": "spin–orbit splittings at the band edges", "method": {"name": "r²SCAN with spin–orbit coupling", "program": "dft", "known_error": "In our tests on 11 semiconductors with no atom heavier than tellurium, r²SCAN's split-off energies were typically 5% under the measured ones (in Carrier and Wei, arXiv:cond-mat/0403409), while its gaps are usually too narrow, and its spin splittings have had only one test against measurement (Sakano et al., arXiv:1205.3005)."}, "notes": ["The bands, and so the gap, were made self-consistent with spin–orbit coupling, with no atom moved.", "The crystal has an inversion, which with time reversal keeps every level twofold, so no band's spins are split.", "The remaining notes are on the crystal's structure and ground state.", "The gap of a halide in r²SCAN+rVV10 is typically 25 to 35% too narrow, by our tests."], "structure": {"cell": {"a": 7.652, "c": 9.709}, "sites": [["Cs", "1a", 0, 0, 0], ["Cs", "2d", "1/3", "2/3", 0.2983], ["Ba", "1b", 0, 0, 0.5], ["Ge", "2d", "1/3", "2/3", 0.846], ["Cl", "3e", 0.5, 0, 0], ["Cl", "6i", 0.1756, 0.8244, 0.6885]], "relaxed_in": "r²SCAN+rVV10", "starting_structure": "a calculated one from the Alexandria database"}, "values": {"r²SCAN_gap_without_the_coupling_eV": 2.83, "r²SCAN_gap_with_the_coupling_eV": 2.71, "valence_top_at": "Γ", "conduction_bottom_at": "Γ", "valence_spin_splitting_meV": 0, "valence_spin_splitting_coefficient_α_eV_Å": 0, "conduction_split_off_energy_eV": 0.19, "conduction_spin_splitting_meV": 0, "conduction_spin_splitting_coefficient_α_eV_Å": 0}, "ground_state": {"method": "r²SCAN+rVV10", "program": "dft", "energy_above_hull_meV_per_atom": 68, "magnetic_order": "none"}, "notes_on_the_results": {"notes": ["Without the coupling, the conduction edge at Γ has three levels within 11 meV. With it, the second pair of levels there lies 180 meV higher than the first, and the third 192 meV higher. That fits one threefold level which the crystal field has split, with a split-off energy of 186 meV, though the levels' orbitals weren't examined.", "Without the coupling, the valence edge isn't a threefold level that lies clear of the other bands, so it gets no split-off energy."]}, "run_times": {"this_property": ["r²SCAN single point, 2 runs (15 atoms): 8 s (18 k-points) and 18 s (100 k-points) on 4 vCPUs (Intel Xeon).", "r²SCAN single point with band energies, 2 runs (15 atoms, 18 k-points): 16 s (bands at 3 k-points) and 24 s (bands at 24 k-points) on 4 vCPUs (Intel Xeon).", "r²SCAN+SOC single point with band energies (15 atoms, 18 k-points, with a search for the band edges over many further k-points): 14 s on 16 vCPUs (Intel Xeon).", "Together these used 8.1 vCPU-minutes."]}}